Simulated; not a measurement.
{"formula": "Mn3O2F4", "space_group": "P-1", "property": "Bader charges", "method": {"name": "r²SCAN+U (U = 1.7 eV on Mn), with Bader's analysis of the density", "program": "our DFT code", "known_error": "In our tests on over 100 crystals, our DFT code's and VASP's mean charges of an element differed by 0.01 e in the median, and by about 0.3 e at most, in perchlorates, where our DFT code's match a calculation with all the electrons."}, "notes": ["Sites are numbered by element in the order of the structure's list, and are given only where an element's atoms differ by 0.05 e or more.", "A Bader charge is not an oxidation state: in a salt it's usually smaller, and in an alloy it also counts how the atoms share the space.", "Our own script averages the atoms' charges, and gives any maximum of the density on a bond between two like atoms of a non-metal or metalloid to those atoms.", "The remaining notes are on the crystal's structure and ground state.", "In our tests on five chlorides and bromides, the gap in r²SCAN with a U was up to 1.5 eV too narrow. We have tested no fluoride, whose gap may be several eV too narrow.", "r²SCAN+U can choose the wrong magnetic order, or give one to a crystal that really has none."], "caution": "The crystal's structure or ground state is in some doubt; see the notes after the results.", "values": {"mean_charges_e": {"Mn": 1.83, "O": -1.16, "F": -0.79}, "charges_of_unlike_sites_e": {"Mn1": 1.93, "Mn2": 1.93, "Mn3": 1.87, "Mn4": 1.69}, "mean_basin_volumes_Å3": {"Mn": 8.7, "O": 13.6, "F": 12.8}}, "structure": {"cell": {"a": 4.687, "b": 5.695, "c": 7.869, "alpha": 87.23, "beta": 87.94, "gamma": 89.42}, "sites": [["Mn", "1a", 0, 0, 0], ["Mn", "1e", 0.5, 0.5, 0], ["Mn", "2i", 0.0303, 0.6668, 0.3184], ["Mn", "2i", 0.4515, 0.1663, 0.3243], ["O", "2i", 0.1814, 0.9443, 0.2126], ["O", "2i", 0.2945, 0.4665, 0.2127], ["F", "2i", 0.1913, 0.6148, 0.575], ["F", "2i", 0.2372, 0.2908, 0.9029], ["F", "2i", 0.2742, 0.7915, 0.8947], ["F", "2i", 0.2871, 0.1325, 0.5751]], "relaxed_in": "r²SCAN+U (U = 1.7 eV on Mn)", "starting_structure": "a calculated one from the Materials Project"}, "ground_state": {"method": "r²SCAN+U", "program": "our DFT code", "energy_above_hull_meV_per_atom": 46, "magnetic_order": "ferromagnetic", "kind_of_order_is_decided_in_this_method": false}, "notes_on_the_results": {"notes": ["The remaining notes are on the crystal's structure and ground state.", "Another structure of this formula, one from the Materials Project in space group P4_2/mnm, lies 15 meV per atom below the crystal.", "The magnetic order is undecided, since the lowest states are too close to rank with confidence."]}, "run_times": {"this_property": ["Our DFT code, r²SCAN+U single point with Bader charges (18 atoms, 180 k-points, spin-polarised): 72 s on 16 vCPUs (Intel Xeon)."]}}